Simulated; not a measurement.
{"formula": "GdCo12B6", "space_group": "R-3m", "property": "electric field gradients and quadrupole couplings", "method": {"name": "r²SCAN", "program": "dft", "known_error": "In our tests on 74 crystals, none a known magnet or with a U, 83 quadrupole couplings lay typically 10% from the measured ones, but small ones can be far off, and in four salts with nearly degenerate d orbitals Fe's Mössbauer splittings were mostly 1.6 to 3 times too large."}, "notes": ["The gradients are for atoms at rest. Vzz is the tensor's principal value of largest size. A coupling is the size of eQVzz/h, for the isotope's tabulated quadrupole moment Q (Stone, IAEA, INDC(NDS)-0833, 2021). A site's number counts its element's sites in the structure's order.", "Spin–orbit coupling is left out, which can move the gradients at and beside Gd. In our tests it moved some heavy elements' by next to nothing, and Bi's in Bi₂Se₃ by over half.", "The gradient at Gd is less sure than the known error says: in our tests on three metals, Gd's was 0.4 to 1.6 times the measured one.", "The gradients are those of the magnetic state, whose order, uneven filling of the orbitals or slight distortion can give a site a gradient or an asymmetry that the structure's symmetry forbids. Where it makes a site's atoms differ, the largest is given. An NQR line leaves out the hyperfine field of that order, which would split it.", "The remaining notes are on the crystal's structure and ground state.", "r²SCAN puts the magnetic metals Cr, Fe and Co too low in energy beside many of their compounds, so one that has been made can seem unstable, most of all where that element is among its competing phases.", "r²SCAN can give a metal moments that are too large, or that the real one lacks, and can choose the wrong order."], "caution": "Some of these results are doubtful; see the notes after them.", "values": {"sites": {"Gd": {"Vzz_1e21_V_per_m2": -2.96, "asymmetry": 0.0, "isotope": "155Gd", "quadrupole_coupling_size_MHz": 91.0, "highest_NQR_line_MHz": 45.5}, "Co1": {"Vzz_1e21_V_per_m2": 2.42, "asymmetry": 0.8, "isotope": "59Co", "quadrupole_coupling_size_MHz": 24.6, "highest_NQR_line_MHz": 4.91}, "Co2": {"Vzz_1e21_V_per_m2": -3.35, "asymmetry": 0.3, "isotope": "59Co", "quadrupole_coupling_size_MHz": 34.0, "highest_NQR_line_MHz": 7.23}, "B": {"Vzz_1e21_V_per_m2": 0.71, "asymmetry": 0.66, "Vzz_axis": "at 67° to its shortest bond (to Co)", "isotope": "11B", "quadrupole_coupling_size_MHz": 0.699, "highest_NQR_line_MHz": 0.374}}}, "structure": {"cell": {"a": 9.357, "c": 7.363}, "sites": [["Gd", "3a", 0, 0, 0], ["Co", "18g", 0.367, 0, 0.5], ["Co", "18h", 0.0908, 0.9092, 0.3676], ["B", "18h", 0.1488, 0.8512, 0.6208]], "relaxed_in": "r²SCAN", "starting_structure": "a calculated one from the Materials Project"}, "ground_state": {"method": "r²SCAN", "program": "dft", "energy_above_hull_meV_per_atom": 13, "magnetic_order": "ferrimagnetic"}, "notes_on_the_results": {"notes": ["By Löwdin's projections, B's p orbital along the axis of Vzz holds 0.91 electrons, and the two across it 0.96 each on average. These counts move charge from anions to cations, so they compare only between sites with like neighbours, and to about 0.03 electron. In our tests an imbalance of under 0.2 electron followed the gradient poorly.", "At Gd, Co1 and Co2, a coarser mesh of k-points may change the gradient by up to a quarter, or by 0.04 × 10²¹ V/m² where it is small."]}, "run_times": {"this_property": ["r²SCAN single point with electric field gradients, 2 runs (19 atoms, spin-polarised): 47 s (540 k-points) and 98 s (11×11×11 k-mesh) on 16 vCPUs (AMD EPYC).", "r²SCAN single point (19 atoms, 640 k-points, spin-polarised): 67 s on 16 vCPUs (AMD EPYC).", "Together these used 57 vCPU-minutes."]}}